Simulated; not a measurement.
{"series": "MoO2Br2* + Si* → MoO2Br* + SiBr* on Mo₃Si(110)", "what_changes": "the layer that covers the face", "about": "These values are gathered from the members' own records, and the series may have further members that aren't given here. A pair of members is compared in the methods that have both. The methods disagree on it if two put it in opposite orders, each by more than any stated margin, and it's otherwise too close to tell if one is within that margin. Signs are counted likewise. A percentage is null where the mean size is within the margin. Agreement between methods doesn't show that they're right.", "quantities": [{"quantity": "the top above the reactants, in eV", "methods_and_checks": ["Plane-wave PAW DFT. rev-vdW-DF2 made the structures and vibrations, from starts that learned potentials proposed, and r²SCAN+rVV10, optB88-vdW and RPBE are single points on those structures. optB88-vdW is close kin to rev-vdW-DF2, so their agreement shows little. RPBE has no dispersion, so it binds large fragments too weakly, to the slab and to each other. A star marks what is adsorbed. Energies are electronic, with no zero-point energy unless they say so. PET-MAD ran with D3 dispersion. A covered cell keeps its whole layer, and no barrier to getting through that is counted. Against 15 barriers of small molecules on Ru, Rh, Ir and NiAl, derived from measurements (three are those of functionals that match molecular beams, one of them RPBE), the mean absolute error was 0.41 eV (46% of the mean size) in rev-vdW-DF2, 0.50 (55%) in r²SCAN+rVV10, 0.35 (39%) in optB88-vdW and 0.16 (18%) in RPBE. On average rev-vdW-DF2 put the 7 from the gas 0.56 eV (77%) too low, the 5 splittings on the surface 0.29 eV (31%) too low and the 3 recombinations 0.28 eV (22%) too high. In rev-vdW-DF2, 29 differences between them of over 0.2 eV (0.87 on average) were 58% off, and 86% had the right sign. So rev-vdW-DF2 missed our pass mark (0.2 eV and 25%, with differences under 50% off and 85% right in sign). RPBE met it. Trends between faces are barely tested. No measured case had a halogen, a precursor or a large ligand, or was on Mo or a silicide. That check is of clean faces. Among spectators only two values were checked, water's binding among O on Ru and CO's barrier to burning among O on Rh (with 0.44 of a layer, against the measured 0.5), and the mean absolute error was 0.18 eV (20% of the mean size) in rev-vdW-DF2, 0.33 (37%) in r²SCAN+rVV10, 0.18 (21%) in optB88-vdW and 0.27 (30%) in RPBE. These are too few for a pass."], "members": [{"member": "none", "rev-vdW-DF2": 1.0, "r²SCAN+rVV10": 0.94, "optB88-vdW": 1.01, "RPBE": 0.76}, {"member": "Si*, 12 in the cell, or 8.9 a nm²", "note": "On the lowest proposed path DFT couldn't converge this step's saddle, so the barrier is only an estimate, which may be too high or too low. Its own record lists doubts.", "rev-vdW-DF2": 0.22, "r²SCAN+rVV10": 0.39, "optB88-vdW": 0.11}, {"member": "Si*, 24 in the cell, or 17.7 a nm²", "note": "Its own record lists doubts. ", "rev-vdW-DF2": 0.28, "r²SCAN+rVV10": 0.35, "optB88-vdW": 0.21, "RPBE": 0.88}]}]}